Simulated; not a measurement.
{"formula": "Ti2VPd8", "space_group": "C2/m", "property": "relaxed structure and formation energy", "method": {"name": "r²SCAN", "program": "dft", "known_error": "On magnetic metals in our tests, it missed measured formation enthalpies by 0.08 eV per atom and volumes by 2% on average. Its competing phases and elements may have used any of our builds. Put on one zero, their energies agreed within 0.13 meV per atom in nine of ten, but about one magnetic run in fifty ended in another state."}, "notes": ["A learned potential took the relaxation's first steps, and DFT finished it. No distortion of lower symmetry was looked for, except any that an order of spins or orbitals brings, so the crystal may be unstable against one.", "The hull is built from a list of measured and predicted phases of these elements, in the same method. Most of those were relaxed by a learned potential and then loosely by DFT, which in a few left the potential's cell as it was.", "In our tests the cohesive energies of 22 transition metals missed by 0.4 eV per atom on average, and a compound carries its elements' errors in proportion.", "The states at the Fermi level are averaged over about 0.1 eV.", "A label such as Pd1 counts that element's sites, in the structure's order.", "The formation energy is relative to ω-Ti (lower in r²SCAN than its usual form), bcc V and fcc Pd (ferromagnetic in r²SCAN, unlike the real metal; the moments lower that metal by about 10 meV per Pd atom).", "Our list of phases has no other structure of this formula, so none was compared.", "r²SCAN can give a metal moments that are too large, or that the real one lacks, and can choose the wrong order."], "structure": {"cell": {"a": 13.887, "b": 3.939, "c": 6.339, "beta": 108.66}, "sites": [["Ti", "4i", 0.2811, 0, 0.3377], ["V", "2a", 0, 0, 0], ["Pd", "4i", 0.1014, 0, 0.4523], ["Pd", "4i", 0.178, 0, 0.914], ["Pd", "4i", 0.3547, 0, 0.7998], ["Pd", "4i", 0.4584, 0, 0.2699]], "relaxed_in": "r²SCAN", "before_relaxation": {"source": "a calculated one from the Alexandria database", "space_group": "C2/m", "cell": {"a": 13.975, "b": 3.973, "c": 6.34, "beta": 108.66}, "sites": [["Ti", "4i", 0.2826, 0, 0.3412], ["V", "2a", 0, 0, 0], ["Pd", "4i", 0.1024, 0, 0.4488], ["Pd", "4i", 0.1769, 0, 0.9133], ["Pd", "4i", 0.3559, 0, 0.8058], ["Pd", "4i", 0.4601, 0, 0.2654]]}}, "values": {"formation_energy_eV_per_atom": -0.483, "energy_above_hull_meV_per_atom": 82, "cohesive_energy_eV_per_atom": 4.74, "band_gap_eV": 0.0, "states_at_fermi_level_per_eV_per_atom": 0.57, "unenhanced_sommerfeld_coefficient_mJ_per_K2_per_mol_of_atoms": 1.34, "density_g_per_cm3": 10.09, "volume_Å3_per_atom": 14.93, "magnetic_order": "antiferromagnetic", "kind_of_order_is_decided_in_this_method": true, "net_moment_μB_per_formula_unit": 0.0, "dimensions_of_bonding": 3, "is_polar": false, "nearest_neighbours_Å": {"Ti–Pd": 2.61, "V–Pd": 2.7}, "neighbours": {"Ti": "10 Pd at 2.61 to 2.81 Å and 2 Ti at 3.16 Å [cuboctahedron]", "V": "12 Pd at 2.70 to 2.82 Å [cuboctahedron]", "Pd1": "3 Ti (2 at 2.63 and 1 at 2.81 Å), 8 Pd at 2.73 to 3.06 Å and 1 V at 2.76 Å", "Pd2": "3 Ti (1 at 2.61 and 2 at 2.71 Å), 1 V at 2.70 Å and 8 Pd at 2.72 to 2.81 Å [cuboctahedron]", "Pd3": "3 Ti (2 at 2.67 and 1 at 2.78 Å), 7 Pd at 2.73 to 2.86 Å and 2 V at 2.82 Å [cuboctahedron]", "Pd4": "1 Ti at 2.63 Å, 9 Pd at 2.72 to 2.93 Å and 2 V at 2.79 Å [cuboctahedron]"}, "shortest_distances_of_other_pairs_Å": {"Ti–V": 3.8, "V–V": 3.94}, "lowest_mixture_of_other_formulas": [{"formula": "TiPd3", "space_group": "P6_3/mmc", "share_of_atoms": 0.727, "formation_energy_eV_per_atom": -0.658, "structure_is_from": "the Materials Project"}, {"formula": "VPd2", "space_group": "Immm", "share_of_atoms": 0.273, "formation_energy_eV_per_atom": -0.314, "structure_is_from": "the Materials Project"}], "energy_above_that_mixture_meV_per_atom": 82}, "run_times": {"relaxation_and_ground_state": ["The learned potential PET-OMat, first guess at the structure, which DFT may not use (11 atoms): 8 s on 4 vCPUs (Intel Xeon).", "r²SCAN single point, 2 runs (11 atoms): 16 s (200 k-points, light settings) and 24 s (72 k-points, spin-polarised) on 4 vCPUs (Intel Xeon).", "r²SCAN single point, 14 runs (spin-polarised): from 12 s (11 atoms, 240 k-points, light settings) to 2.2 min (22 atoms, 320 k-points) on 16 vCPUs, summing to 10 min.", "r²SCAN relaxation, 3 runs (spin-polarised): from 59 s (11 atoms, 240 k-points, 7 steps) to 1.8 min (22 atoms, 5×5×5 k-mesh, 6 steps) on 16 vCPUs, summing to 4.2 min.", "r²SCAN single point with band energies, 2 runs (22 atoms, 320 k-points, bands at 185 k-points, spin-polarised): 3.5 to 4.1 min each on 16 vCPUs (Intel Xeon).", "Together these used 5.9 vCPU-hours."]}}